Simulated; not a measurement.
{"formula": "TaNb4Sn", "space_group": "C2/m", "property": "relaxed structure and formation energy", "method": {"name": "r²SCAN", "program": "dft", "known_error": "On alloys and other crystals with few anions or none in our tests, it missed measured formation enthalpies by 0.05 eV per atom and volumes by 1.5% on average. Its competing phases and elements may have used any of our builds. Put on one zero, their energies agreed within 0.13 meV per atom in nine of ten, but about one magnetic run in fifty ended in another state."}, "notes": ["A learned potential took the relaxation's first steps, and DFT finished it. No distortion of lower symmetry was looked for, except any that an order of spins or orbitals brings, so the crystal may be unstable against one.", "The values with spin–orbit coupling rest on a further run, with no atom moved. All the others leave it out.", "The hull is built from a list of measured and predicted phases of these elements, in the same method. Most of those were relaxed by a learned potential and then loosely by DFT, which in a few left the potential's cell as it was.", "In our tests the cohesive energies of 22 transition metals missed by 0.4 eV per atom on average, and a compound carries its elements' errors in proportion.", "The states at the Fermi level are averaged over about 0.1 eV.", "A label such as Nb1 counts that element's sites, in the structure's order.", "The formation energy is relative to bcc Ta, bcc Nb and grey Sn.", "Our list of phases has no other structure of this formula, so none was compared.", "r²SCAN puts grey tin, the reference for Sn, about 0.1 eV per atom too far below white tin, the metal (against the real difference in Mehl et al., arXiv:2010.07168). So a metal's formation energy can be about 0.1 eV too high for each Sn atom, as our fit to measured intermetallics also finds, with a wide scatter. That changes its energy above the hull only where elemental Sn is a competing phase."], "structure": {"cell": {"a": 10.142, "b": 3.467, "c": 6.654, "beta": 106.94}, "sites": [["Ta", "2a", 0, 0, 0], ["Nb", "4i", 0.3234, 0, 0.677], ["Nb", "4i", 0.3356, 0, 0.164], ["Sn", "2c", 0, 0, 0.5]], "relaxed_in": "r²SCAN", "before_relaxation": {"source": "a calculated one from the Alexandria database", "space_group": "C2/m", "cell": {"a": 10.212, "b": 3.46, "c": 6.704, "beta": 107.08}, "sites": [["Ta", "2a", 0, 0, 0], ["Nb", "4i", 0.3232, 0, 0.6781], ["Nb", "4i", 0.3357, 0, 0.1626], ["Sn", "2c", 0, 0, 0.5]]}}, "values": {"formation_energy_eV_per_atom": -0.06, "energy_above_hull_meV_per_atom": 118, "cohesive_energy_eV_per_atom": 6.22, "band_gap_eV": 0.0, "states_at_fermi_level_per_eV_per_atom": 1.01, "unenhanced_sommerfeld_coefficient_mJ_per_K2_per_mol_of_atoms": 2.39, "density_g_per_cm3": 9.96, "volume_Å3_per_atom": 18.65, "magnetic_order": "none", "formation_energy_with_spin_orbit_eV_per_atom": -0.061, "band_gap_with_spin_orbit_eV": 0.0, "states_at_fermi_level_with_spin_orbit_per_eV_per_atom": 1.02, "dimensions_of_bonding": 3, "is_polar": false, "nearest_neighbours_Å": {"Nb–Nb": 2.78, "Ta–Nb": 2.83, "Nb–Sn": 2.93}, "neighbours": {"Ta": "10 Nb (4 at 2.83, 4 at 2.93 and 2 at 3.26 Å), 2 Sn at 3.33 Å and 2 Ta at 3.47 Å", "Nb1": "9 Nb at 2.78 to 3.47 Å, 2 Ta at 2.93 Å and 3 Sn (2 at 2.97 and 1 at 3.15 Å)", "Nb2": "9 Nb at 2.78 to 3.47 Å, 3 Ta (2 at 2.83 and 1 at 3.26 Å) and 2 Sn at 2.93 Å", "Sn": "10 Nb (4 at 2.93, 4 at 2.97 and 2 at 3.15 Å), 2 Ta at 3.33 Å and 2 Sn at 3.47 Å"}, "lowest_mixture_of_other_formulas": [{"formula": "TaNb12Sn3", "space_group": "Pmmm", "share_of_atoms": 0.889, "formation_energy_eV_per_atom": -0.199, "structure_is_from": "Alexandria"}, {"formula": "Ta", "space_group": "P-42_1m", "share_of_atoms": 0.111, "formation_energy_eV_per_atom": -0.01, "lies_below_the_elements_reference": true, "structure_is_from": "the Materials Project"}], "energy_above_that_mixture_meV_per_atom": 118}, "notes_on_the_results": {"notes": ["No lower state came from starting with parallel or opposed spins."]}, "run_times": {"relaxation_and_ground_state": ["The learned potential PET-MAD, first guess at the structure, which DFT may not use (6 atoms): 10 s on 4 vCPUs (Intel Xeon).", "r²SCAN single point, 14 runs (6 atoms): from 18 s (100 k-points, spin-polarised) to 48 s (288 k-points, spin-polarised, light settings) on 4 vCPUs (Intel Xeon), summing to 7.1 min.", "r²SCAN single point, 3 runs (12 atoms, 144 k-points, spin-polarised, light settings): 7 to 19 s each on 16 vCPUs, summing to 38 s.", "r²SCAN relaxation, 2 runs (6 atoms): 10 s (392 k-points, 8 steps) and 11 s (784 k-points, 6 steps) on 16 vCPUs (AMD EPYC).", "r²SCAN single point with band energies (6 atoms, 480 k-points, bands at 516 k-points): 12 s on 16 vCPUs (Intel Xeon).", "r²SCAN single point with density of states (6 atoms, 225 k-points, 1,800-point k-mesh for the density of states): 5 s on 16 vCPUs (AMD EPYC).", "r²SCAN+SOC single point with density of states (6 atoms, 225 k-points, 1,800-point k-mesh for the density of states): 35 s on 16 vCPUs (Intel Xeon).", "Together these used 59 vCPU-minutes."]}}